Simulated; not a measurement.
{"formula": "Na2Tl2OBr2", "space_group": "I4/mmm", "property": "band gap", "method": {"name": "HSE06, without phonons or spin–orbit coupling, but for the values that name the coupling", "program": "dft", "known_error": "In our tests on ten halides of Tl or Pb, HSE06 without spin–orbit coupling missed the measured gap by 0.3 eV on average, either way."}, "notes": ["HSE06's band edges were sought on its k-mesh, at points where the ground state's bands lie at or near their edges, and where its own levels pointed to a narrower gap. So a place that symmetry doesn't fix is usually taken from those bands, and is only rough.", "The change that spin–orbit coupling makes to the gap is from HSE06 made self-consistent with it.", "In our tests on five halides of Tl or Pb, HSE06's gap with the coupling was 0.4 to 1.0 eV narrower than the measured one.", "Coordinates of k are in the reciprocal axes of the conventional cell."], "values": {"band_gap_eV": 3.15, "gap_type": "indirect", "valence_top_at": "near k = (0.47, 0, 0)", "conduction_bottom_at": "zone-boundary point k = (0.5, 0, 0.5)", "least_direct_gap_eV": 3.21, "least_direct_gap_at": "zone-boundary point k = (0.5, 0, 0.5)", "band_gap_with_spin_orbit_eV": 2.97, "least_direct_gap_with_spin_orbit_eV": 3.01}, "structure": {"cell": {"a": 4.696, "c": 16.503}, "sites": [["Na", "4c", 0, 0.5, 0], ["Tl", "4e", 0, 0, 0.1466], ["O", "2a", 0, 0, 0], ["Br", "4e", 0, 0, 0.3823]], "relaxed_in": "r²SCAN+rVV10", "starting_structure": "a calculated one, made by putting other elements into a structure from the Materials Project or the Crystallography Open Database and relaxing it with the learned potential PET-OMat"}, "ground_state": {"method": "r²SCAN+rVV10", "program": "dft", "energy_above_hull_meV_per_atom": 85, "band_gap_eV": 2.66, "band_gap_with_spin_orbit_eV": 2.47, "magnetic_order": "none"}, "notes_on_the_results": {"notes": ["At their nearest, the two edges' k-points lie 0.19 Å⁻¹ apart."]}, "run_times": {"this_property": ["HSE06 single point with band energies, 2 runs (7 atoms): 7 s (25 k-points, bands at 3 k-points) and 19 s (75 k-points, bands at 5 k-points) on 16 vCPUs (Intel Xeon).", "HSE06+SOC single point with band energies (7 atoms, 25 k-points, bands at 3 k-points): 48 s on 16 vCPUs (Intel Xeon).", "Together these used 20 vCPU-minutes."]}}